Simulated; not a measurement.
{"formula": "La2MgTiO6", "space_group": "P2_1/c", "property": "Seebeck coefficient against doping and temperature", "of": {"carriers": "holes"}, "method": {"name": "Boltzmann equation at a constant relaxation time, on HSE06's bands with spin–orbit coupling, as our own script fitted them to its levels and r²SCAN's", "program": "The DFT code and BoltzTraP2 26.3.1"}, "notes": ["BoltzTraP2 interpolated the bands from 155 k-points that symmetry leaves distinct, and misses further points near the edges by about 1 meV.", "Each mass is that of one parabolic band with as many holes and the same conductivity or Seebeck coefficient.", "The values without an axis are for grains of all orientations side by side. In so low a symmetry the axes are the conductivity's principal ones, which are found anew at each doping and temperature.", "While one sign of carrier conducts, the coefficient depends on how the relaxation time changes with energy, and not on its length. The second set of values has scattering in proportion to the density of states, which in doped crystals missed measurements by more, nearly always falling short, and sometimes had the wrong sign.", "Doping only moves the Fermi level in the static crystal's bands, which is crude at 10²¹ per cm³. Phonon drag and polarons are left out, and whether the crystal can be so doped or so heated isn't calculated.", "The remaining notes are on the crystal's structure and ground state.", "In a wide-gap oxide of Ti, V, Nb, Ta, Mo or W, the gap in r²SCAN is typically 0 to 15% below the measured edge of absorption, by our tests."], "caution": "Some of these results are doubtful; see the notes after them.", "values": {"net_doping_per_cm3": [1e+18, 1e+19, 1e+20, 1e+21], "seebeck_coefficient_microvolt_per_K": {"300 K": [625, 428, 244, 118], "600 K": [771, 573, 378, 199], "900 K": [838, 640, 442, 251]}, "seebeck_coefficient_with_scattering_by_density_of_states_microvolt_per_K": {"300 K": [528, 331, 146, 10], "600 K": [660, 462, 266, 89], "900 K": [739, 541, 343, 155]}, "seebeck_coefficient_by_axis_microvolt_per_K": {"best conducting": {"300 K": [605, 408, 222, 92], "600 K": [747, 548, 353, 178], "900 K": [823, 625, 428, 239]}, "second": {"300 K": [654, 457, 274, 138], "600 K": [790, 592, 396, 211], "900 K": [847, 648, 450, 256]}, "third": {"300 K": [689, 492, 306, 163], "600 K": [818, 620, 422, 233], "900 K": [863, 665, 467, 271]}}, "conductivity_over_relaxation_time_1e18_per_ohm_m_s": {"300 K": [0.013, 0.13, 1.2, 8.4], "600 K": [0.0068, 0.068, 0.66, 5.6], "900 K": [0.0045, 0.044, 0.44, 4.0]}, "conductivity_over_relaxation_time_by_axis_1e18_per_ohm_m_s": {"best conducting": {"300 K": [0.026, 0.25, 2.3, 13], "600 K": [0.011, 0.11, 1.0, 8.2], "900 K": [0.0065, 0.064, 0.64, 5.6]}, "second": {"300 K": [0.01, 0.099, 0.96, 8.3], "600 K": [0.0064, 0.064, 0.63, 5.7], "900 K": [0.0045, 0.045, 0.44, 4.1]}, "third": {"300 K": [0.0038, 0.038, 0.38, 3.9], "600 K": [0.0032, 0.032, 0.31, 3.0], "900 K": [0.0024, 0.024, 0.24, 2.3]}}, "fermi_level_below_the_valence_band_top_eV": {"300 K": [-0.12, -0.06, 0.0, 0.09], "600 K": [-0.33, -0.21, -0.09, 0.04], "900 K": [-0.58, -0.4, -0.22, -0.03]}, "conductivity_mass_in_electron_masses": {"300 K": [2.1, 2.2, 2.3, 3.3], "600 K": [4.1, 4.1, 4.2, 5.0], "900 K": [6.3, 6.3, 6.4, 7.0]}, "seebeck_mass_in_electron_masses": {"300 K": [2.8, 2.8, 3.0, 4.4], "600 K": [4.3, 4.3, 4.4, 4.8], "900 K": [4.8, 4.8, 4.8, 4.9]}, "highest_power_factor_over_relaxation_time_1e10_W_per_m_K2_s": {"300 K": 12, "600 K": 22, "900 K": 25}, "doping_at_that_power_factor_per_cm3": {"300 K": 1e+21, "600 K": 1e+21, "900 K": 1e+21}, "seebeck_coefficient_at_that_power_factor_microvolt_per_K": {"300 K": 118, "600 K": 199, "900 K": 251}, "gap_of_these_bands_eV": 4.92}, "structure": {"cell": {"a": 5.559, "b": 5.587, "c": 9.624, "beta": 125.19}, "sites": [["La", "4e", 0.2562, 0.032, 0.7495], ["Mg", "2a", 0, 0, 0], ["Ti", "2d", 0.5, 0, 0.5], ["O", "4e", 0.1795, 0.0172, 0.257], ["O", "4e", 0.2635, 0.7087, 0.0404], ["O", "4e", 0.3341, 0.2212, 0.0421]], "relaxed_in": "r²SCAN", "starting_structure": "a measured one from the Crystallography Open Database"}, "ground_state": {"method": "r²SCAN", "program": "dft", "energy_above_hull_meV_per_atom": 0, "magnetic_order": "none"}, "notes_on_the_results": {"notes": ["The bands are r²SCAN's, corrected by a fit to HSE06's own levels at 38 k-points. Near the edges the fit misses a point that is left out of it by about 4 meV, on average.", "The bands have a gap of 4.92 eV, against a gap of 3.67 eV in r²SCAN with spin–orbit coupling. HSE06 places f bands only roughly, so these results would be unreliable if the narrow f bands of La lay near a band edge, which this calculation doesn't tell.", "Within 0.3 eV of their top, the valence bands have maxima at Γ (one valley), at Γ (one valley, 0.07 eV lower), at the zone-boundary point k = (0.5, 0, 0) (one valley, 0.09 eV lower), at the zone-boundary point k = (0.5, 0, −0.5) (one valley, 0.15 eV lower) and further off at other points. Here k is in the reciprocal axes of the conventional cell. Valleys with a barrier of under 15 meV between them count as one.", "The highest power factor is sought among the dopings of 10¹⁷ to 10²¹ per cm³ that give the coefficient the carriers' own sign, and leave the Fermi level within 0.5 eV of the gap. At 300, 600 and 900 K it is still rising at one of those limits."], "on_the_method": {"known_error": "In our only tests with gaps over 1 eV in r²SCAN, on three oxides and TiCoSb, whose gaps reach 2.2 eV, it fell short of all 14 measured coefficients, typically by a third."}}, "run_times": {"this_property": ["r²SCAN+SOC single point with band energies, 6 runs (20 atoms, 36 k-points): from 14 s (bands at 8 k-points) to 41 s (bands at 45 k-points) on 16 vCPUs (AMD EPYC), summing to 2.8 min.", "Gaussian-process model of a hybrid's correction to the bands, 3 runs: 1 to 2 s each on 4 vCPUs (AMD EPYC), summing to 4 s.", "HSE06+SOC single point with band energies, 3 runs (20 atoms, 18 k-points, light settings): from 2.8 min (bands at 9 k-points) to 3.9 min (bands at 12 k-points) on 16 vCPUs (AMD EPYC), summing to 10 min.", "BoltzTraP2, band interpolation and Boltzmann transport (20 atoms, 19 bands, 155 irreducible k-points): 8 s on 4 vCPUs (AMD EPYC).", "BoltzTraP2, band interpolation and search for valleys (20 atoms, 19 bands, 155 irreducible k-points): 3 s on 4 vCPUs (AMD EPYC).", "Together these used 3.5 vCPU-hours."]}}